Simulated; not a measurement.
{"formula": "Ir6CuGa5", "space_group": "Cmmm", "property": "relaxed structure and formation energy", "method": {"name": "r²SCAN", "program": "our DFT code", "known_error": "On alloys and other crystals with few anions or none in our tests, it missed measured formation enthalpies by 0.05 eV per atom and volumes by 1.5% on average. Its competing phases and elements may have used any of our builds. Put on one zero, their energies agreed within 0.13 meV per atom in nine of ten, but about one magnetic run in fifty ended in another state."}, "notes": ["A learned potential took the relaxation's first steps, and DFT finished it. No distortion of lower symmetry was looked for, except any that an order of spins or orbitals brings, so the crystal may be unstable against one.", "The values with spin–orbit coupling rest on a further run, with no atom moved. All the others leave it out. In our tests on six compounds, our DFT code and VASP differed by 0.01 eV per atom on average in the coupling's effect on the formation energy.", "The hull is built from a list of measured and predicted phases of these elements, in the same method. Most of those were relaxed by a learned potential and then loosely by DFT, which in a few left the potential's cell as it was.", "In our tests the cohesive energies of 22 transition metals missed by 0.4 eV per atom on average, and a compound carries its elements' errors in proportion.", "The states at the Fermi level are averaged over about 0.1 eV.", "A label such as Ir1 counts that element's sites, in the structure's order.", "The formation energy is relative to fcc Ir, fcc Cu and α-Ga.", "Our list of phases has no other structure of this formula, so none was compared."], "values": {"formation_energy_eV_per_atom": -0.396, "energy_above_hull_meV_per_atom": 0, "cohesive_energy_eV_per_atom": 5.47, "band_gap_eV": 0.0, "states_at_fermi_level_per_eV_per_atom": 0.2, "unenhanced_sommerfeld_coefficient_mJ_per_K2_per_mol_of_atoms": 0.47, "density_g_per_cm3": 15.9, "volume_Å3_per_atom": 13.63, "magnetic_order": "none", "formation_energy_with_spin_orbit_eV_per_atom": -0.369, "band_gap_with_spin_orbit_eV": 0.0, "states_at_fermi_level_with_spin_orbit_per_eV_per_atom": 0.21, "dimensions_of_bonding": 3, "is_polar": false, "nearest_neighbours_Å": {"Ir–Ga": 2.57, "Ir–Cu": 2.62}, "neighbours": {"Ir1": "6 Ga (2 at 2.57, 2 at 2.59 and 2 at 2.60 Å), 2 Cu at 2.62 Å and 6 Ir (1 at 2.94, 4 at 3.03 and 1 at 3.08 Å)", "Ir2": "7 Ga at 2.58 to 2.64 Å, 1 Cu at 2.62 Å and 6 Ir at 2.97 to 3.03 Å", "Cu": "8 Ir at 2.62 Å and 6 Ga (4 at 2.96 and 2 at 3.01 Å)", "Ga1": "8 Ir (4 at 2.59 and 4 at 2.63 Å), 2 Cu at 3.01 Å and 4 Ga at 3.02 Å", "Ga2": "8 Ir (2 at 2.57, 4 at 2.60 and 2 at 2.64 Å), 2 Cu at 2.96 Å and 2 Ga at 3.01 Å", "Ga3": "8 Ir (2 at 2.58, 2 at 2.60 and 4 at 2.61 Å) and 6 Ga (2 at 2.99, 2 at 3.01 and 2 at 3.02 Å)"}, "lowest_mixture_of_other_formulas": [{"formula": "Ir4CuGa3", "space_group": "I4/mmm", "share_of_atoms": 0.667, "formation_energy_eV_per_atom": -0.35, "structure_is_from": "Alexandria"}, {"formula": "IrGa", "space_group": "C2/m", "share_of_atoms": 0.333, "formation_energy_eV_per_atom": -0.441, "structure_is_by_analogy": true}], "energy_above_that_mixture_meV_per_atom": -16}, "structure": {"cell": {"a": 4.251, "b": 12.77, "c": 6.025}, "sites": [["Ir", "4k", 0, 0, 0.2557], ["Ir", "8n", 0, 0.3313, 0.249], ["Cu", "2b", 0.5, 0, 0], ["Ga", "2c", 0.5, 0, 0.5], ["Ga", "4i", 0, 0.161, 0], ["Ga", "4j", 0, 0.1676, 0.5]], "relaxed_in": "r²SCAN", "before_relaxation": {"source": "a guess, made by putting other elements into another crystal's structure, and relaxing or resizing it with learned potentials", "space_group": "Cmmm", "cell": {"a": 4.249, "b": 12.77, "c": 6.02}, "sites": [["Ir", "4k", 0, 0, 0.255], ["Ir", "8n", 0, 0.3312, 0.2481], ["Cu", "2b", 0.5, 0, 0], ["Ga", "2c", 0.5, 0, 0.5], ["Ga", "4i", 0, 0.1607, 0], ["Ga", "4j", 0, 0.1675, 0.5]]}}, "notes_on_the_results": {"notes": ["The IrGa in the mixture lies 11 meV per atom below a measured form, which is in space group Pm-3m (COD 1523837).", "The relaxed crystal is itself among the listed phases, one built by analogy with a form of Rh₆CuGa₅.", "No lower state came from starting with parallel spins."]}, "run_times": {"relaxation_and_ground_state": ["The learned potential PET-MAD, first guess at the structure, which DFT may not use (12 atoms): 7 s on 4 vCPUs (AMD EPYC).", "Our DFT code, r²SCAN single point, 5 runs (12 atoms): from 12 s (192 k-points, light settings) to 28 s (540 k-points) on 4 vCPUs (AMD EPYC), summing to 98 s.", "Our DFT code, r²SCAN relaxation (12 atoms, 216 k-points, 4 steps): 10 s on 16 vCPUs (AMD EPYC).", "Our DFT code, r²SCAN single point with band energies (12 atoms, 270 k-points, bands at 220 k-points): 15 s on 16 vCPUs (AMD EPYC).", "Our DFT code, r²SCAN single point with density of states (12 atoms, 144 k-points, 1,152-point k-mesh for the density of states): 13 s on 16 vCPUs (AMD EPYC).", "Our DFT code, r²SCAN+SOC single point with density of states (12 atoms, 144 k-points, 1,152-point k-mesh for the density of states): 49 s on 16 vCPUs (AMD EPYC).", "Together these used 30 vCPU-minutes."]}}